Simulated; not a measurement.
{"material": "amorphous SiO₂/largely crystalline HfO₂ with an oxide layer of 75% La and 25% Li", "family": "dipole layers between amorphous silica and largely crystalline hafnia", "design": {"dopant": "La", "codopant": "Li", "share": 25}, "added_cations_1e14_per_cm2": {"La": 5.44, "Li": 1.81}, "method": "Learned potentials made this structure. NEP89 quenched the two films, and PET-MAD relaxed them, and then, with every mass set to 25 u, melted the middle of the stack at 5000 K, held it at 3200 K for 4.5 ps, cooled it to 1400 K in 9 ps and then to 100 K, and relaxed it. r²SCAN at 500 eV (PAW, Γ point, dipole correction) then relaxed it for up to 12 steps, towards 0.12 eV/Å. Atoms tagged 0 stayed where the potentials put them, and those tagged 2 moved as one body. The undoped stacks' and crystalline oxides' values were calculated beforehand in the DFT code, with the same PAW files. A threshold shift is the vacuum step of a blank, which is the same stack with a layer of HfO₂, less this stack's.", "check_against_measurements": "This method missed its check: for six elements, differences between mean shifts were 0.32 V off, where 0.25 was allowed and predicting no change gives 0.44. That supports a large change's direction, and not its size. The other quantities are unchecked. No measured shift was compared for Li.", "limits": "There is no silicon channel, gate metal or fixed charge, and the layer was put at the interface by hand. The potentials have no explicit long-range electrostatics. PET-MAD's energies favour large dipoles more than r²SCAN's do, so it probably exaggerates differences between layers. The slab's free faces can set its gap. The melt's height is fixed by an assumed volume for each oxide, which the added thickness mostly repeats.", "note": "This is one small glass. Its step scatters from glass to glass by 0.6 to 1.2 V, depending on the layer, so only the mean of many is a prediction. A state's shares are as the DFT code divides it among the atoms, and another division would give other shares.", "zero_of_the_shifts": "The blank only adds HfO₂ to HfO₂, which should shift nothing, yet its vacuum step lies 0.26 ± 0.05 V from that of the stack with no layer, for an unknown cause. So the zero of these shifts is unsure by about that much, and those from the blank were mostly more negative than the measured ones.", "threshold_shift_of_all_cells_V": {"mean": -0.738, "standard_error": 0.068, "cells": 127, "mean_from_the_stack_with_no_layer": -0.471}, "r2SCAN": {"vacuum_step_hafnia_less_silica_eV": -0.97, "slab_gap_eV": 3.988, "highest_filled_state_shares": {"Si": 0.0, "O": 0.94, "Hf": 0.04, "La": 0.01, "Li": 0.0}, "lowest_empty_state_shares": {"Si": 0.0, "O": 0.41, "Hf": 0.58, "La": 0.0, "Li": 0.0}, "threshold_shift_V": -0.278, "largest_force_left_eV_per_angstrom": 0.082, "dopants": {"La": {"effective_coordination_number": 5.34, "oxygen_bond_angstrom": 2.431, "share_of_its_oxygens_on_Si": 0.59, "share_of_its_oxygens_on_Hf": 0.41}, "Li": {"effective_coordination_number": 3.98, "oxygen_bond_angstrom": 1.911, "share_of_its_oxygens_on_Si": 0.0, "share_of_its_oxygens_on_Hf": 0.89}}, "Si_O_Si_bridges": 42, "oxygens_on_one_Si": 12, "O_O_bonds": 0}, "structure_from_the_learned_potentials": {"cell_angstrom": [10.5, 10.5, 29.0], "elements": "Si O O O O O O Si O Si O O Si O Si Si O O O O O O O Si O Si Si Si O Si O O Si O Si O O O Si Si O O O O O O Si Si O O O O O O Si Si O O O O O Si Si O O O O Si O Si O Si Hf O O Hf O O Hf Hf Hf O O Hf O O Hf O O O O O O Hf Hf O O Hf O O O O O O O O Hf O O Hf O O Hf Hf O O Hf O O O O O O Hf O Hf O O O Hf O O O Hf Hf Hf Hf O O O O O Hf Hf O O La O Li O O O O La O La La O Li La La O", "tags": "111010101010111010011001010101100011111010010110000111001101001101000001211112221112221121212212111211121112221221221211222121111212212121212222111111111111111111", "positions_angstrom": [[6.538, 4.264, 12.023], [1.577, 0.418, 10.868], [1.028, 6.732, 13.153], [4.388, 4.452, 6.24], [2.742, 8.802, 11.994], [7.135, 4.186, 6.172], [1.706, 2.823, 11.962], [8.097, 5.47, 6.548], [4.963, 4.212, 11.536], [2.338, 1.19, 5.984], [6.479, 1.0, 9.994], [5.652, 2.505, 7.617], [5.653, 7.52, 9.793], [7.085, 6.753, 9.915], [10.18, 6.032, 12.589], [0.326, 8.301, 8.609], [8.07, 9.577, 11.201], [5.387, 7.601, 8.217], [7.51, 8.94, 7.15], [9.238, 0.78, 13.721], [3.592, 6.047, 12.932], [2.685, 3.723, 7.952], [7.8, 0.941, 7.741], [1.356, 3.991, 10.834], [9.202, 10.196, 5.595], [10.182, 1.06, 15.06], [0.176, 9.542, 5.926], [2.34, 6.147, 13.985], [9.549, 5.746, 5.847], [2.638, 1.516, 11.382], [9.133, 7.075, 11.919], [5.148, 8.707, 5.955], [6.307, 1.23, 8.389], [0.181, 9.492, 7.541], [1.554, 9.302, 11.086], [6.65, 5.574, 12.936], [9.495, 8.182, 9.518], [4.529, 6.681, 10.566], [7.324, 5.269, 9.291], [5.132, 10.328, 6.212], [7.122, 2.967, 12.808], [1.743, 5.409, 6.012], [5.978, 4.854, 8.453], [2.595, 4.986, 10.69], [0.517, 6.892, 7.819], [3.293, 1.971, 9.919], [3.948, 5.479, 11.448], [0.481, 6.482, 6.245], [0.49, 7.967, 5.459], [2.345, 2.781, 5.526], [3.814, 0.568, 5.666], [5.667, 8.987, 10.441], [1.566, 8.587, 9.609], [0.086, 4.831, 11.441], [2.765, 4.144, 6.382], [6.256, 7.944, 6.887], [7.5, 4.309, 10.609], [3.482, 1.107, 12.649], [8.501, 5.274, 8.123], [6.017, 0.047, 12.481], [6.557, 0.323, 5.549], [7.849, 10.387, 6.48], [6.57, 10.202, 11.028], [0.081, 9.122, 11.734], [1.267, 0.123, 5.354], [0.978, 3.043, 9.556], [5.297, 0.058, 7.837], [2.272, 2.344, 8.697], [1.971, 1.234, 7.567], [5.749, 4.013, 7.063], [7.004, 6.656, 6.268], [9.255, 8.488, 11.093], [10.034, 2.212, 23.21], [1.137, 0.442, 15.176], [4.884, 7.62, 19.602], [0.892, 5.863, 19.492], [6.573, 8.684, 14.675], [3.636, 3.961, 23.637], [2.194, 7.46, 22.115], [4.785, 5.709, 23.203], [3.287, 3.839, 17.854], [8.282, 4.177, 16.21], [7.161, 4.148, 20.018], [10.032, 5.712, 23.219], [6.034, 5.71, 21.618], [6.076, 0.459, 23.585], [0.766, 2.104, 19.299], [1.713, 3.968, 19.915], [8.885, 7.463, 23.646], [9.363, 2.469, 18.739], [8.888, 0.468, 23.645], [4.811, 10.424, 19.365], [8.886, 3.96, 23.64], [4.783, 9.207, 23.209], [1.015, 9.278, 19.396], [0.784, 9.205, 21.634], [1.956, 0.518, 20.004], [8.048, 3.948, 18.191], [9.063, 6.918, 16.293], [0.827, 3.963, 23.583], [7.393, 7.319, 20.019], [1.773, 5.765, 17.679], [9.657, 5.248, 18.59], [3.312, 9.208, 21.821], [2.108, 7.474, 20.031], [10.181, 0.13, 18.801], [3.264, 7.296, 17.197], [8.563, 2.213, 21.821], [0.828, 0.462, 23.584], [7.449, 7.462, 22.112], [4.008, 1.87, 18.11], [3.636, 7.46, 23.636], [10.035, 9.211, 23.221], [5.672, 5.732, 19.491], [8.562, 9.214, 21.834], [3.308, 5.71, 21.82], [8.275, 0.675, 18.088], [0.791, 2.211, 21.628], [4.825, 8.5, 16.981], [7.263, 0.457, 19.965], [0.782, 5.715, 21.632], [3.315, 2.209, 21.827], [6.077, 3.967, 23.584], [5.511, 2.008, 19.524], [3.637, 0.458, 23.64], [6.3, 9.052, 19.546], [4.312, 5.738, 17.861], [3.828, 3.602, 16.049], [6.333, 0.199, 16.949], [7.45, 0.463, 22.117], [4.644, 3.875, 19.524], [8.561, 5.713, 21.831], [6.076, 7.456, 23.58], [8.61, 7.142, 18.2], [7.447, 3.963, 22.112], [4.346, 0.007, 17.215], [4.783, 2.21, 23.216], [2.849, 7.164, 15.182], [6.037, 2.216, 21.633], [2.472, 9.095, 17.956], [0.826, 7.462, 23.593], [6.037, 9.206, 21.627], [2.198, 3.96, 22.111], [2.2, 0.459, 22.113], [9.048, 0.794, 16.228], [1.853, 4.725, 14.516], [4.22, 9.257, 13.554], [6.875, 2.298, 18.106], [6.567, 8.854, 16.527], [4.142, 0.381, 15.276], [10.269, 7.677, 19.166], [9.416, 5.18, 13.726], [1.459, 2.822, 17.585], [0.011, 4.773, 16.042], [7.807, 9.028, 18.089], [9.362, 2.854, 12.709], [2.622, 2.278, 14.682], [10.482, 2.684, 14.801], [3.644, 8.929, 19.898], [7.004, 0.417, 14.588], [7.291, 6.153, 14.987], [7.005, 5.822, 17.917]]}, "structure_after_r2SCAN": {"cell_angstrom": [10.5, 10.5, 29.0], "elements": "Si O O O O O O Si O Si O O Si O Si Si O O O O O O O Si O Si Si Si O Si O O Si O Si O O O Si Si O O O O O O Si Si O O O O O O Si Si O O O O O Si Si O O O O Si O Si O Si Hf O O Hf O O Hf Hf Hf O O Hf O O Hf O O O O O O Hf Hf O O Hf O O O O O O O O Hf O O Hf O O Hf Hf O O Hf O O O O O O Hf O Hf O O O Hf O O O Hf Hf Hf Hf O O O O O Hf Hf O O La O Li O O O O La O La La O Li La La O", "tags": "111010101010111010011001010101100011111010010110000111001101001101000001211112221112221121212212111211121112221221221211222121111212212121212222111111111111111111", "positions_angstrom": [[6.489, 4.197, 11.941], [1.577, 0.393, 10.811], [1.024, 6.678, 13.018], [4.388, 4.452, 6.24], [2.714, 8.761, 11.981], [7.135, 4.186, 6.172], [1.683, 2.801, 11.9], [8.097, 5.47, 6.548], [4.931, 4.141, 11.414], [2.338, 1.19, 5.984], [6.472, 0.983, 9.987], [5.652, 2.505, 7.617], [5.643, 7.493, 9.786], [7.075, 6.729, 9.922], [10.166, 5.992, 12.475], [0.326, 8.301, 8.609], [8.03, 9.552, 11.164], [5.387, 7.601, 8.217], [7.51, 8.94, 7.15], [9.181, 0.735, 13.524], [3.6, 5.994, 12.841], [2.685, 3.723, 7.952], [7.8, 0.941, 7.741], [1.33, 3.963, 10.772], [9.202, 10.196, 5.595], [10.156, 0.973, 14.845], [0.176, 9.542, 5.926], [2.328, 6.089, 13.857], [9.549, 5.746, 5.847], [2.624, 1.493, 11.34], [9.117, 7.061, 11.861], [5.148, 8.707, 5.955], [6.307, 1.23, 8.389], [0.181, 9.492, 7.541], [1.54, 9.285, 11.072], [6.595, 5.536, 12.797], [9.478, 8.192, 9.486], [4.497, 6.636, 10.49], [7.327, 5.255, 9.285], [5.132, 10.328, 6.212], [7.056, 2.905, 12.735], [1.743, 5.409, 6.012], [5.978, 4.854, 8.453], [2.564, 4.954, 10.615], [0.517, 6.892, 7.819], [3.3, 1.97, 9.901], [3.932, 5.423, 11.356], [0.481, 6.482, 6.245], [0.49, 7.967, 5.459], [2.345, 2.781, 5.526], [3.814, 0.568, 5.666], [5.625, 8.957, 10.434], [1.564, 8.557, 9.605], [0.044, 4.811, 11.317], [2.765, 4.144, 6.382], [6.256, 7.944, 6.887], [7.505, 4.248, 10.564], [3.459, 1.074, 12.601], [8.501, 5.274, 8.123], [5.964, 0.024, 12.444], [6.557, 0.323, 5.549], [7.849, 10.387, 6.48], [6.532, 10.173, 11.004], [0.056, 9.126, 11.698], [1.267, 0.123, 5.354], [0.949, 3.004, 9.506], [5.297, 0.058, 7.837], [2.272, 2.344, 8.697], [1.971, 1.234, 7.567], [5.749, 4.013, 7.063], [7.004, 6.656, 6.268], [9.232, 8.487, 11.061], [10.052, 2.14, 22.996], [1.091, 0.322, 14.975], [4.923, 7.568, 19.362], [0.909, 5.788, 19.289], [6.603, 8.616, 14.539], [3.654, 3.889, 23.423], [2.211, 7.388, 21.901], [4.802, 5.638, 22.989], [3.324, 3.786, 17.665], [8.276, 4.095, 16.019], [7.181, 4.075, 19.81], [10.05, 5.64, 23.005], [6.052, 5.638, 21.404], [6.094, 0.387, 23.37], [0.798, 2.032, 19.072], [1.737, 3.886, 19.701], [8.902, 7.391, 23.431], [9.4, 2.399, 18.516], [8.905, 0.396, 23.431], [4.826, 10.348, 19.209], [8.903, 3.888, 23.426], [4.801, 9.135, 22.995], [1.023, 9.218, 19.202], [0.801, 9.133, 21.419], [1.974, 0.45, 19.796], [8.065, 3.874, 17.983], [9.156, 6.841, 16.126], [0.845, 3.891, 23.369], [7.416, 7.257, 19.816], [1.794, 5.669, 17.484], [9.679, 5.167, 18.405], [3.329, 9.136, 21.607], [2.15, 7.396, 19.8], [10.206, 0.06, 18.591], [3.255, 7.234, 17.055], [8.581, 2.141, 21.607], [0.845, 0.39, 23.369], [7.467, 7.39, 21.898], [4.02, 1.802, 17.951], [3.654, 7.388, 23.422], [10.052, 9.139, 23.006], [5.702, 5.67, 19.281], [8.58, 9.142, 21.62], [3.326, 5.638, 21.606], [8.3, 0.606, 17.9], [0.808, 2.139, 21.414], [4.797, 8.417, 16.714], [7.294, 0.392, 19.761], [0.8, 5.643, 21.417], [3.332, 2.137, 21.612], [6.095, 3.895, 23.37], [5.54, 1.951, 19.319], [3.654, 0.386, 23.426], [6.34, 8.997, 19.338], [4.332, 5.683, 17.68], [3.895, 3.535, 15.882], [6.325, 0.094, 16.854], [7.468, 0.391, 21.903], [4.677, 3.817, 19.328], [8.579, 5.641, 21.616], [6.094, 7.384, 23.365], [8.648, 7.07, 18.009], [7.465, 3.891, 21.897], [4.305, -0.089, 17.1], [4.8, 2.138, 23.002], [2.81, 7.117, 15.045], [6.054, 2.144, 21.419], [2.509, 9.069, 17.781], [0.844, 7.39, 23.379], [6.055, 9.134, 21.412], [2.216, 3.888, 21.897], [2.217, 0.387, 21.898], [9.029, 0.719, 16.025], [1.846, 4.662, 14.374], [4.197, 9.189, 13.541], [6.897, 2.232, 17.897], [6.553, 8.793, 16.368], [4.144, 0.366, 15.183], [10.299, 7.598, 18.989], [9.401, 5.125, 13.594], [1.501, 2.739, 17.35], [0.012, 4.698, 15.888], [7.864, 8.949, 17.892], [9.305, 2.825, 12.55], [2.58, 2.215, 14.591], [10.47, 2.594, 14.618], [3.669, 8.85, 19.712], [6.979, 0.423, 14.509], [7.319, 6.183, 14.807], [7.037, 5.763, 17.715]]}, "run_times": ["melt and quench of 2 cells with the learned potential PET-MAD, 64 runs (162 atoms): 2,010 to 5,324 s each on 4 vCPUs (AMD EPYC, Intel Xeon).", "r²SCAN relaxation, 127 runs (162 atoms): 122 to 1,111 s each on 16 vCPUs (AMD EPYC, Intel Xeon).", "HSE06 single point, 4 runs (162 atoms): 418 to 564 s each on 16 vCPUs (AMD EPYC)."]}